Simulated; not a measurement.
{"formula": "CaGa8", "space_group": "I4/mmm", "property": "optical response and colour of a metal", "method": {"name": "r²SCAN", "program": "dft", "known_error": "In our tests on 21 metals, its reflectance near 633 nm missed the measured one by 4 percentage points in the median, but by 19 to 28 in copper, TiN and AuAl₂, and in an earlier test by 38 in VN."}, "notes": ["The spectrum is that of independent particles, without local fields or spin–orbit coupling. The free electrons' damping isn't calculated, but taken as 0.1 eV. The transitions between bands are smeared by 0.1 eV, and their lifetimes, which would smooth peaks and dips, are left out.", "A reflectance is a flat surface's at normal incidence, and the colour is that of its mirror reflection in daylight. They and ε are means over polarisations. The film is free-standing and has that mean ε, and the sunlight is AM1.5G. The sphere is far smaller than the wavelength, and a value for a range is a mean over photon energy.", "The lowest plasmon is taken as the first energy at which ε₁ rises through zero with an ε₂ under 2, or under 5 if that zero is sharp. The strongest peak of energy loss can lie far higher. Over 8 eV ε₁ often grazes zero, so the plasmon can be many eV wide, and another zero could have counted. Its energy hasn't been tested against measurement."], "values": {"unscreened_plasma_energy_of_free_electrons_eV": 6.54, "least_unscreened_plasma_energy_over_polarisations_eV": 5.91, "polarisation_of_plasmon_and_onset": "along c", "lowest_plasmon_eV": 13.28, "interband_onset_eV": null, "reflectance_percent": {"450 nm": 85, "550 nm": 84, "633 nm": 83, "650 nm": 83}, "permittivity_at_633_nm": {"ε1": -44, "ε2": 40}, "interband_ε2": {"0.5 eV": 163, "0.75 eV": 105, "1 eV": 81, "1.25 eV": 83, "1.5 eV": 75, "2 eV": 37, "3 eV": 11, "5 eV": 2.1}, "plasmonic_quality_−ε1/ε2_at_633_nm": 1.1, "colour_CIELAB": {"L*": 93, "a*": 0, "b*": -1, "C*": 1}, "sunlight_absorbed_by_an_opaque_piece_percent": 18, "daylight_through_a_10_nm_film_percent": 8, "width_of_hyperbolic_range_eV": 0.0, "absorption_of_a_small_sphere_in_water_um2_per_um3": {"400 to 700 nm": 4.3, "700 to 1350 nm": 1.5}, "mean_interband_ε2_from_800_to_2500_nm": 95}, "structure": {"cell": {"a": 8.92, "c": 4.327}, "sites": [["Ca", "2a", 0, 0, 0], ["Ga", "8h", 0.3167, 0.3167, 0], ["Ga", "8i", 0.3485, 0, 0]], "relaxed_in": "r²SCAN", "starting_structure": "a guess, made by putting other elements into a known structure and scaling its cell"}, "ground_state": {"method": "r²SCAN", "program": "dft", "energy_above_hull_meV_per_atom": 172, "magnetic_order": "none"}, "notes_on_the_results": {"notes": ["The free electrons' plasma energy is 6.54 eV (5.9 across c and 7.6 along c). The plasmon is given for light polarised along c, where the crystal conducts best. With the transitions between bands, the lowest plasmon lies at 13.28 eV, where that polarisation's ε₁ rises through zero and ε₂, with the free electrons' part, is 0.06.", "For light polarised along c, the ε₂ of the transitions between bands is already over 1 at 0.3 eV, the lowest energy that is looked at, so no onset is given. A clear window, in which it stays under 1 just above the plasmon, is looked for only where the plasmon lies under 5 eV.", "At 633 nm, depending on the polarisation, it reflects 82% across c and 87% along c, a contrast of 5 points.", "The absorption of a small sphere of it in water has no strong, clear peak between 0.5 and 5 eV, but rises to 48 μm² per μm³ by 5 eV. The sphere's plasmon needs ε₁ near −3.5 and a small ε₂."]}, "run_times": {"this_property": ["r²SCAN single point with independent-particle optics (9 atoms, 360 k-points, 116 bands, k·p interpolation between the k-points): 99 s on 4 vCPUs (AMD EPYC)."]}}